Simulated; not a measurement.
{"film": "amorphous Ga–Zn oxide (Ga:Zn = 5:1)", "defect": "one added H", "series": "Added H atoms in amorphous Ga–Zn oxide (Ga:Zn = 5:1), from site to site", "method": "Plane-wave PAW DFT in our DFT code, at the one k-point (¼, ¼, ¼) and at the film's own fixed lattice. r²SCAN found the structures, with the middle of a smooth cutoff at 330 eV in the searches and then at 540 eV. HSE06, DD-PBE0 and HISS are single points at those structures, at 510 eV. DD-PBE0 has 1/ε∞ = 0.309 of exact exchange, by the film's calculated ε∞, and HISS is a double range-separated hybrid. An even number of electrons was relaxed without spin, and then tested for a lower magnetic state in r²SCAN, but in the hybrids only at saddles with a narrow gap. \"HSE06, relaxed\" is no single point, but has each structure converged again in HSE06. At each charge DFT relaxed starting structures about the site, and for a full shell that stayed there a learned potential proposed more. The lowest form at the site was taken, which needn't be the lowest in the cell. Where hops were searched, it then settled, step by step, into any lower minimum that it reaches with its electrons kept, either over less than 0.2 eV or, if that minimum is no hop away, by a way no higher than its lowest hop. Values are for the settled form unless they say otherwise. H was searched throughout one sphere, of radius 3.5 Å about an O, so its forms lie at different places. At +1 it's a hydroxyl. At −1 it was searched as H⁻ on metal, and separately as a hydroxyl beside two electrons that metals trap within 4.2 Å of the H, and a level takes the lower of those in each method unless it says otherwise. That second search mostly began by drawing two metals together as the O between them made way. It had no learned potential, hops or settling, so how fast its form arises is unknown, and charge 0 wasn't started from it. A formation energy has the Fermi level at the conduction edge, counts O from ½O₂ and H from ½H₂ at rest, and has Kumagai and Oba's correction for a charge's images. A level (q/q′) is the Fermi level at which those charges tie. Levels are counted from the same method's conduction edge in the perfect cell, with its atoms at rest, so a negative one is in the gap and a positive one in the band. That edge is at Γ, from a 2×2×2 mesh. Electrons that spread over more than a quarter of the atoms are the band's, and give no value. Atoms' shares and charges, lengths and harmonic wavenumbers are r²SCAN's. A free energy adds the ideal gas and three modes for each atom that comes or goes, and no other change in the film's vibrations or edges. To see whether the glass itself had relaxed, each full shell's form was undone, with any missing O put back in the best of up to 25 holes. A form one hop away wasn't, and may include such a gain. It's the end of one of the lowest few hops, and others may end lower. In, Ga and Zn count as bonded to O within 2.65, 2.35 and 2.5 Å, and to H within 2.45, 2.2 and 2.25. A bond to O is broken or made if it passes that by 0.15 Å on both sides. Coordinates are in Å from the O, the vacant site, the H or the middle of two H.", "film's_making": "The film is modelled by 8 cubic, periodic and stoichiometric cells of 174 atoms, with no surface and no hydrogen of their own. A learned potential cooled each from a melt, at 10 K/ps from 1,900 to 700 K, at no pressure. r²SCAN relaxed the cells to zero pressure, though a cube keeps a shear stress of about 1 GPa, and aged them: it put a vacancy (neutral, and +2) or a proton at each O, or a hydride beside each metal atom, relaxed, undid that and relaxed again, and kept any form that was over 0.04 eV lower with no O–O or metal–metal bond. A wider search can still find lower ones. A sputtered or ALD film isn't made so, and its structure may differ.", "known_errors": "At 34 sites r²SCAN's search was repeated with twice the effort and another seed. Of their 60 forms, 49 kept their energy within 0.05 eV. Seven came out lower, by up to 0.4 eV (about 30% of r²SCAN's gap), and four higher, by up to 0.75. Forms in five compositions were relaxed again in cells eight times as large, in r²SCAN at the lower cutoff and with no new search. Some bare vacancies then gave their electrons to the band, and fell by 0.4 to 1.5 eV (30% of r²SCAN's gap or more), so the small cell can hold forms that a film wouldn't. They were all three neutral ones whose filled level lay within 0.3 eV of the conduction edge, three of 13 from there to 0.7, and seven of nine at +1 within 0.6, but none of 13 deeper forms. With electrons kept at the defect, 39 levels moved by 0.05 eV (root mean square; 4% of that gap), and 81 formation energies by 0.06, but 20 others, in which more than five atoms move over 0.5 Å, by 0.18 (15%). At the same structures, 16 r²SCAN levels differed in VASP by 0.04 eV, and 40 formation energies by 0.07 (root mean squares; 3 and 5% of the gap). From each method's conduction edge, 29 levels lay on average 0.57 eV higher in r²SCAN than in the RPA with G₀W₀'s edge, and 0.40 higher in HSE06 (19 and 14% of G₀W₀'s gap). DD-PBE0's and HISS's differed from the RPA's by 2 and 5% of it (root mean squares), though their gaps are 17% wider. Those tests were made before the hydroxyl was searched at −1. With about twice the starts its energy stayed within 0.05 eV at 17 of 24 sites, fell at six, by up to 0.3 eV (about 25% of r²SCAN's gap), and rose at one, by 0.4. A site then also starts from the whole cell's other minima, which lowered about one in eight, by a median of 0.3 eV and up to 1.2. Others may be missed by as much. In cells eight times as large, 20 forms with two electrons trapped beside one H were relaxed again too. Five of the nine whose filled level lay over r²SCAN's conduction edge or within 0.3 eV of it gave them to the band, but none of 11 deeper ones. With their electrons kept, their levels moved by 0.05 eV (root mean square; 3% of r²SCAN's gap). With the hydroxyl, 13 r²SCAN levels differed in VASP by 0.02 eV (2% of the gap), and 11 lay on average 0.57 eV over the RPA's, HSE06's 0.36 over, DD-PBE0's 0.04 under and HISS's 0.06 over (19, 12, 1 and 2% of G₀W₀'s gap). The correction for images puts its whole charge at the H, which by a model of two point charges lowers its level by about 0.02 eV.", "lab_check": "We found no measured thermodynamic level or formation energy of this defect in an amorphous film, so those and their trends with composition are unchecked. r²SCAN and HSE06 make H a shallow donor in crystalline ZnO, In₂O₃ and β-Ga₂O₃, as H or muonium is observed to be, while DD-PBE0 and HISS put its (+1/−1) level 0.3 eV under β-Ga₂O₃'s conduction edge. In dense amorphous InGaZnO₄ each method makes the lowest H⁺ stabler than the lowest H⁻ up to the conduction edge, in all eight cells, and in HSE06 no neutral atom was stable at any of 58 sites, as measured carriers and muons imply. A hydroxyl beside two trapped electrons, which was searched after that check, is stabler than the cell's lowest H⁺ at the edge in one of them in DD-PBE0 and HISS, and in none in r²SCAN or HSE06. With no bar set, H⁻'s filled level there (at the 50 or so sites where it stood out from the valence band) was on average 27% shallower in HSE06 than a measured state that grows with H but may be OH's, and 3 to 6% deeper in HISS and DD-PBE0. Five of hydrogen's harmonic wavenumbers in crystalline ZnO and In₂O₃ were 5.3% from measured ones in r²SCAN (root mean square, with the stretches' anharmonicity taken out), which just misses our bar of 5%. HSE06's gap of amorphous InGaZnO₄ is 21% under measured ones, and DD-PBE0's and HISS's are 8 to 9% over.", "cell": {"atoms": "Ga60 Zn12 O102", "side_Å": 12.83, "film's_density_g/cm³": 5.2}, "site": "cell 3, site 145, an O that was chosen at random, apart from its cell's others", "cell's_gap_eV": {"r²SCAN": 2.12, "HSE06": 3.35, "DD-PBE0": 4.66, "HISS": 4.3, "HSE06, relaxed": 3.4}, "calculated_static_permittivity_in_the_correction": 11.0, "charges": [{"charge": "+1", "starting_structures": "61, of which 7 went to another place or bonding", "hydrogen_is": "a hydroxyl", "hydrogen": [{"nearest_O_Å": 0.973, "next_O_Å": 2.08, "between_those_O_Å": 2.89, "nearest_O's_metals": "Ga at 1.83 Å (4 O), Ga at 2.06 Å (5 O)", "Bader_charge_e": 0.61}], "from_the_chosen_site_Å": 2.75, "film's_change": {"furthest_move": "Zn by 1.59 Å", "move_over_0.5_Å": "2 Zn and 2 O", "bonds_broken": "3 Ga–O and 4 Zn–O", "bonds_made": "1 Ga–O and 2 Zn–O"}, "atoms_within_3.5_Å_xyz": "H 0.00 0.00 0.00; O 0.46 -0.78 -0.35; O -1.93 0.58 0.52; Ga 1.93 -1.27 0.63; Zn -2.25 -0.56 -1.10; O 0.44 0.88 -2.40; Ga 0.45 -1.00 -2.39; O 2.00 -0.08 1.99; O -0.15 2.90 0.35; Zn 0.36 2.62 -1.52; O -1.22 -1.80 -2.23; Ga -1.87 2.37 0.83; Zn -2.39 -0.41 2.14", "H's_wavenumbers_cm⁻¹": [3596, 1070, 601], "formation_energy_eV": {"r²SCAN": -0.4, "HSE06": -0.19, "DD-PBE0": 0.3, "HISS": 0.06, "HSE06, relaxed": -0.17}, "of_which_the_images'_correction_in_r²SCAN_eV": 0.12}, {"charge": "0", "searched_without": "any start from the hydroxyl beside trapped electrons, which with one electron may be a form too, and the lowest", "starting_structures": "2, of which 1 trapped their charge elsewhere in the film and 1 gave electrons to the conduction band", "no_form": "r²SCAN found none here, and the hybrids weren't tried."}, {"charge": "−1", "searched_as": "H⁻ on metal", "starting_structures": "45, of which 10 went to another place or bonding and 2 gave electrons to the conduction band", "hydrogen_is": "H on metal", "hydrogen": [{"nearest_O_Å": 2.513, "its_metals": "Ga at 1.55 Å (3 O), Zn at 2.23 Å (4 O)", "Bader_charge_e": -0.42}], "from_the_chosen_site_Å": 2.84, "film's_change": {"furthest_move": "Ga by 0.93 Å", "move_over_0.5_Å": "1 Ga and 2 O", "bonds_broken": "1 Ga–O and 1 Zn–O", "bonds_made": "1 Ga–O"}, "atoms_within_3.5_Å_xyz": "H 0.00 0.00 0.00; Ga 1.49 0.18 -0.40; Zn -1.61 0.97 1.21; O -1.57 -0.97 1.71; O -1.67 2.04 -0.35; O 2.14 -1.61 -0.53; Zn -1.73 0.87 -1.97; O -0.11 1.04 2.60; O 2.46 1.08 0.88; O 1.72 1.04 -2.00; O -0.50 -2.79 -0.19; Ga 1.10 -2.55 0.72; Ga -2.22 -1.95 0.03; O -2.79 -0.44 -0.92; O -0.69 -0.60 -2.96; O 1.28 -1.70 2.35; Ga -0.08 -0.78 3.15; Ga 1.59 1.76 2.39", "H's_wavenumbers_cm⁻¹": [1980, 693, 641], "formation_energy_eV": {"r²SCAN": 0.31, "HSE06": 0.18, "DD-PBE0": -0.33, "HISS": -0.12, "HSE06, relaxed": 0.16}, "of_which_the_images'_correction_in_r²SCAN_eV": 0.11, "to_add_for_a_free_energy_eV": {"for its H, against 0.05 bar of H₂": {"100 °C": 0.32}}}, {"charge": "−1", "searched_as": "a hydroxyl beside two trapped electrons", "starting_structures": "83, of which 6 gave electrons to the conduction band, 23 went to another place or bonding and 5 trapped their charge elsewhere in the film", "hydrogen_is": "a hydroxyl", "hydrogen": [{"nearest_O_Å": 0.968, "next_O_Å": 2.15, "between_those_O_Å": 3.01, "nearest_O's_metals": "Ga at 1.90 Å (3 O), Ga at 1.97 Å (5 O)", "Bader_charge_e": 0.6}], "trapped_electrons": {"of_the_highest_filled_level": "Ga with 3 O has 30% (and gains 0.88 e), Zn with 3 O has 18% (and gains 0.31 e)", "closest_of_those_metals": "Ga–Zn at 2.46 Å, against 4.79 in the perfect film"}, "from_the_chosen_site_Å": 2.75, "film's_change": {"furthest_move": "Zn by 1.60 Å", "move_over_0.5_Å": "3 Zn, 1 Ga and 4 O", "bonds_broken": "2 Ga–O and 6 Zn–O", "bonds_made": "2 Ga–O and 2 Zn–O"}, "atoms_within_3.5_Å_xyz": "H 0.00 0.00 0.00; O -0.13 -0.96 -0.07; O 0.90 1.60 1.12; O -1.56 0.50 -1.65; Ga -0.89 -1.60 1.54; Ga -1.18 -1.41 -1.67; Zn -1.45 2.22 -0.74; O 0.32 -0.66 2.69; Ga 1.91 0.21 2.17; Ga 1.64 2.51 -0.35; O 2.81 -0.97 0.96; O 0.25 2.74 -1.53; O 2.82 1.17 -0.98; O 0.14 -2.82 -1.84; O -1.96 2.51 1.13; Ga -0.21 2.70 2.18", "H's_wavenumbers_cm⁻¹": [3685, 938, 647], "trapped_electrons'_Kohn–Sham_level_eV": {"r²SCAN": -0.9, "HSE06": -1.62, "DD-PBE0": -2.77, "HISS": -2.23, "HSE06, relaxed": -1.63}, "formation_energy_eV": {"r²SCAN": 0.74, "HSE06": 0.53, "DD-PBE0": 0.06, "HISS": 0.3, "HSE06, relaxed": 0.51}, "of_which_the_images'_correction_in_r²SCAN_eV": 0.11, "relaxed_at_+1,_in_r²SCAN_at_the_lower_cutoff": {"over_the_form_given_at_+1_eV": 0.05, "film's_furthest_atom_from_its_first_place_Å": 1.6}}], "level_(+1/−1)_from_the_conduction_edge_eV": {"r²SCAN": 0.36, "HSE06": 0.19, "DD-PBE0": -0.31, "HISS": -0.09, "HSE06, relaxed": 0.17}, "that_level_with_each_form_at_−1_eV": {"searched as H⁻ on metal": {"r²SCAN": 0.36, "HSE06": 0.19, "DD-PBE0": -0.31, "HISS": -0.09, "HSE06, relaxed": 0.17}, "searched as a hydroxyl beside two trapped electrons": {"r²SCAN": 0.57, "HSE06": 0.36, "DD-PBE0": -0.12, "HISS": 0.12, "HSE06, relaxed": 0.34}}, "stable_charge_at_the_conduction_edge,_before_any_hop": {"r²SCAN": "+1", "HSE06": "+1", "DD-PBE0": "−1", "HISS": "−1", "HSE06, relaxed": "+1"}, "those_methods_agree_on_it": false, "notes": ["At charge +1, the film doesn't go back once the defect is undone, but in r²SCAN stays 0.12 eV over where it began.", "In the second form at −1, the film doesn't go back once the defect is undone, but in r²SCAN stays 0.16 eV over where it began."], "note_on_the_runs": "A run of rough relaxations has up to four, with the time of all and the steps of the longest.", "run_times": ["rough r²SCAN relaxations of a search, in our DFT code, 31 runs (174 to 175 atoms): 55 to 962 s each on 4 vCPUs (AMD EPYC, Intel Xeon).", "relaxations with a learned potential, and not DFT, 2 runs (175 atoms): 6 s each on one shared H100.", "r²SCAN relaxation and single point, in our DFT code, 5 runs (174 to 175 atoms): 12 to 14 s each on one H100.", "single points in HSE06, DD-PBE0, HISS, with the search for lower states, in our DFT code, 4 runs (174 to 175 atoms): 38 to 65 s each on one H100.", "HSE06 relaxation and single point, in our DFT code, 4 runs (174 to 175 atoms): 24 to 50 s each on one H100.", "r²SCAN force constants by finite differences, in our DFT code, 3 runs (175 atoms): 449 to 907 s each on 8 vCPUs (AMD EPYC 9755).", "rough r²SCAN relaxations of a search, in our DFT code, 25 runs (174 to 175 atoms): 12 to 48 s each on one H100.", "the molecule H₂ in each method, in our DFT code (2 atoms): 41 s on one H200.", "r²SCAN relaxation and single point, in our DFT code (174 atoms): 388 s on 8 vCPUs (Intel Xeon).", "single points in r²SCAN, HSE06, DD-PBE0, HISS, with the search for lower states, in our DFT code (174 atoms): 124 s on one H100.", "single points in HSE06, with the search for lower states, in our DFT code (174 atoms): 39 s on one H100."]}